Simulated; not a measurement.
{"formula": "Y3NiZn3Ge2", "space_group": "P-62m", "property": "plasma frequency and Fermi velocity", "method": {"name": "r²SCAN", "program": "The DFT code and BoltzTraP2 26.3.1", "known_error": "In our tests on 28 metals, its plasma frequencies missed the measured ones by 13% in the median and were mostly too high, most of all in the magnets Fe and FeSn, at 1.7 and 2.6 times the measured."}, "notes": ["BoltzTraP2 interpolated the bands from 288 irreducible k-points. The sums over the Fermi surface are at 300 K, without spin–orbit coupling. The plasma frequency is Drude's, unscreened. All electrons are taken to have one mean free path λ, which isn't calculated. Correlations that make electrons heavier are left out."], "values": {"plasma_frequency_eV": 2.78, "rms_fermi_velocity_1e5_m_per_s": 3.96, "resistivity_times_mean_free_path_1e-16_ohm_m2": 27.4, "lowest_plasma_frequency_eV": 2.76, "highest_plasma_frequency_eV": 2.8, "resistivity_times_mean_free_path_along_best_axis_1e-16_ohm_m2": 27.2, "resistivity_times_mean_free_path_along_worst_axis_1e-16_ohm_m2": 27.7}, "structure": {"cell": {"a": 6.829, "c": 4.211}, "sites": [["Y", "3f", 0.403, 0, 0], ["Ni", "1a", 0, 0, 0], ["Zn", "3g", 0.7729, 0, 0.5], ["Ge", "2d", "1/3", "2/3", 0.5]], "relaxed_in": "r²SCAN", "starting_structure": "a calculated one, made by putting other elements into a structure from the Materials Project or the Crystallography Open Database and relaxing it with the learned potential PET-OMat"}, "ground_state": {"method": "r²SCAN", "program": "dft", "energy_above_hull_meV_per_atom": 0, "magnetic_order": "none"}, "notes_on_the_results": {"notes": ["The plasma frequency is 2.76 eV in the ab plane and 2.80 along c, with a root mean square of 2.78. On their own k-mesh, these sums have 0.36 states per eV and atom at the Fermi level.", "The resistivity times λ is 27.2 × 10⁻¹⁶ Ω m² in the ab plane and 27.7 along c, with a harmonic mean of 27.4."]}, "run_times": {"this_property": ["r²SCAN single point with band energies (9 atoms, 360 k-points, bands at 48 k-points): 23 s on 4 vCPUs (Intel Xeon).", "r²SCAN single point with band energies, 4 runs (9 atoms, 360 k-points): from 13 s (bands at 126 k-points) to 24 s (bands at 320 k-points) on 16 vCPUs (AMD EPYC), summing to 72 s.", "BoltzTraP2, band interpolation and Boltzmann transport, 3 runs (9 atoms, 5 bands): from 5 s (48 irreducible k-points) to 5 s (288 irreducible k-points) on 4 vCPUs (AMD EPYC), summing to 15 s.", "Together these used 22 vCPU-minutes."]}}